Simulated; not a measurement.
{"formula": "SrZn2", "space_group": "Imma", "property": "pair of antisites", "of": {"defect": "Sr and Zn on each other's sites", "charge": 0}, "method": {"name": "r²SCAN supercell, relaxed in a fixed cell", "program": "dft", "known_error": "It wasn't checked against measurement; in our tests larger cells changed it by up to 0.52 eV, and may change it by more where the two atoms aren't neighbours or leave their sites."}, "structure": {"cell": {"a": 4.753, "b": 7.712, "c": 7.637}, "sites": [["Sr", "4e", 0, 0.25, 0.0548], ["Zn", "8h", 0, 0.0703, 0.6624]], "relaxed_in": "r²SCAN", "starting_structure": "a measured one from the Crystallography Open Database"}, "values": {"energy_to_exchange_two_nearby_atoms_eV": null}, "ground_state": {"method": "r²SCAN", "program": "dft", "energy_above_hull_meV_per_atom": 0, "magnetic_order": "none"}, "notes_on_the_results": {"notes": ["Its energy isn't settled. One Sr lies 5.8 Å away, about as far as the supercell reaches, yet its bond to one Zn, which is 4.8 Å from the defect, goes from 3.52 to 3.79 Å. So the distortion may be that of the defect and its copies together, and a lone one's may differ. In a supercell of 48 atoms that repeats every 10.9 Å, the calculation gave 3.02 eV for the exchange of Sr–Zn (4.84 Å). A lone swap's energy in this crystal may be very different, so nothing here counts as a value. A learned potential (PET-OMat) gave DFT its first guess. Sr–Zn (3.21 Å), Sr–Zn (3.52 Å), Sr–Zn (3.28 Å) and Sr–Zn (3.30 Å) don't count, since on relaxing one of the two atoms goes back to its own site. But the exchange of Sr–Zn (3.21 Å) then leaves another defect, with an atom of Zn 2.2 Å from the nearest Zn site. That takes only about 1.5 eV, on the relaxation's k-points and with no further check, so the crystal may disorder more easily than its swap suggests."]}, "run_times": {"this_property": ["The learned potential PET-OMat, relaxations of a supercell with an antisite pair, 2 runs (48 atoms): 33 s (1 defect position) and 66 s (4 defect positions) on 16 vCPUs (AMD EPYC).", "r²SCAN relaxation in a fixed cell, 4 runs (48 atoms, 16 k-points): from 98 s (5 steps) to 12 min (7 steps) on 4 vCPUs, summing to 21 min.", "r²SCAN relaxation in a fixed cell, 2 runs (48 atoms, 16 k-points): 2.5 min (12 steps) and 3.2 min (19 steps) on 16 vCPUs (Intel Xeon).", "r²SCAN single point (6 atoms, 1,024 k-points): 20 s on 16 vCPUs (AMD EPYC).", "r²SCAN single point (6 atoms, 128 k-points): 16 s on 4 vCPUs (Intel Xeon 6975P-C).", "r²SCAN single point, 2 runs (48 atoms, 128 k-points): 2.2 to 2.3 min each on 16 vCPUs (AMD EPYC).", "Together these used 4.7 vCPU-hours.", "Its runs, timed or not, include those on the perfect crystal."]}}